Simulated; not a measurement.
{"formula": "C15H15NO4S", "space_group": "P-1", "property": "Bader charges", "method": {"name": "r²SCAN+rVV10, with Bader's analysis of the density", "program": "our DFT code", "known_error": "In our tests on over 100 crystals, our DFT code's and VASP's mean charges of an element differed by 0.01 e in the median, and by about 0.3 e at most, in perchlorates, where our DFT code's match a calculation with all the electrons."}, "notes": ["Sites are numbered by element in the order of the structure's list, and are given only where an element's atoms differ by 0.05 e or more.", "A Bader charge is not an oxidation state: in a salt it's usually smaller, and in an alloy it also counts how the atoms share the space.", "Our own script averages the atoms' charges, and gives any maximum of the density on a bond between two like atoms of a non-metal or metalloid to those atoms.", "The remaining notes are on the crystal's structure and ground state.", "In a crystal of molecules, the gap in r²SCAN+rVV10 was typically 35 to 45% narrower than by G₀W₀ in our tests."], "values": {"mean_charges_e": {"C": 0.13, "H": 0.1, "O": -1.31, "N": -1.32, "S": 3.19}, "charges_of_unlike_sites_e": {"C1": -0.03, "C2": 0.4, "C3": 0.42, "C4": -0.01, "C5": -0.22, "C6": -0.02, "C7": -0.01, "C8": 0.01, "C9": -0.01, "C10": -0.02, "C11": 1.51, "C12": -0.03, "C13": -0.02, "C14": -0.01, "C15": -0.06, "H1": 0.05, "H2": 0.09, "H3": 0.48, "H4": 0.12, "H5": 0.12, "H6": 0.05, "H7": 0.12, "H8": 0.05, "H9": 0.05, "H10": 0.04, "H11": 0.08, "H12": 0.03, "H13": 0.06, "H14": 0.05, "H15": 0.08, "O1": -1.23, "O2": -1.38, "O3": -1.37, "O4": -1.24}, "mean_basin_volumes_Å3": {"C": 10.4, "H": 6.2, "O": 16.7, "N": 13.3, "S": 5.6}}, "structure": {"cell": {"a": 8.492, "b": 8.612, "c": 10.244, "alpha": 110.16, "beta": 97.11, "gamma": 98.95}, "sites": [["C", "2i", 0.0346, 0.0197, 0.2014], ["C", "2i", 0.0772, 0.8003, 0.3368], ["C", "2i", 0.0687, 0.1426, 0.6644], ["C", "2i", 0.0868, 0.0294, 0.7329], ["C", "2i", 0.1194, 0.5834, 0.778], ["C", "2i", 0.1791, 0.9634, 0.2066], ["C", "2i", 0.1729, 0.5508, 0.8983], ["C", "2i", 0.2013, 0.8542, 0.2769], ["C", "2i", 0.2248, 0.6753, 0.7238], ["C", "2i", 0.3344, 0.6132, 0.9653], ["C", "2i", 0.3408, 0.1751, 0.5996], ["C", "2i", 0.3849, 0.7382, 0.7935], ["C", "2i", 0.3863, 0.217, 0.0083], ["C", "2i", 0.442, 0.7089, 0.9152], ["C", "2i", 0.4416, 0.2654, 0.5259], ["H", "2i", 0.0154, 0.1043, 0.1461], ["H", "2i", 0.0909, 0.4785, 0.9395], ["H", "2i", 0.1512, 0.2717, 0.5426], ["H", "2i", 0.1809, 0.6986, 0.6302], ["H", "2i", 0.198, 0.9843, 0.7355], ["H", "2i", 0.2742, 1.0029, 0.1563], ["H", "2i", 0.3141, 0.8116, 0.2854], ["H", "2i", 0.301, 0.2516, 0.0793], ["H", "2i", 0.3692, 0.3054, 0.4529], ["H", "2i", 0.3582, 0.2583, 0.9206], ["H", "2i", 0.3762, 0.5899, 0.0598], ["H", "2i", 0.3654, 0.0787, 0.9638], ["H", "2i", 0.4662, 0.8136, 0.7538], ["H", "2i", 0.4768, 0.6223, 0.3932], ["H", "2i", 0.4844, 0.8188, 0.5294], ["O", "2i", 0.0967, 0.687, 0.4055], ["O", "2i", 0.122, 0.4152, 0.4077], ["O", "2i", 0.1833, 0.4864, 0.2019], ["O", "2i", 0.3969, 0.0887, 0.6592], ["N", "2i", 0.1856, 0.2015, 0.5982], ["S", "2i", 0.0843, 0.4902, 0.3062]], "relaxed_in": "r²SCAN+rVV10", "starting_structure": "a measured one from the Crystallography Open Database"}, "ground_state": {"method": "r²SCAN+rVV10", "program": "our DFT code", "energy_above_hull_meV_per_atom": 204, "magnetic_order": "none"}, "run_times": {"this_property": ["Our DFT code, r²SCAN+rVV10 single point with Bader charges (72 atoms, 72 k-points): 60 s on 16 vCPUs (Intel Xeon)."]}}